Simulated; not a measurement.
{"formula": "Bi2Sn3Te6", "space_group": "R-3m", "property": "Mössbauer parameters", "of": {"nucleus": "119Sn"}, "method": {"name": "r²SCAN+rVV10", "program": "dft", "known_error": "These runs use's own PAW data, which differ from the ground state's."}, "notes": ["The parameters are for atoms at rest. Velocities are for the γ ray of 23.87 keV. The splitting has the sign of eQVzz, for the excited level's tabulated quadrupole moment Q of −132 mb (Stone, IAEA, INDC(NDS)-0833, 2021). A site's number counts its element's sites in the structure's order.", "The isomer shift is against CaSnO₃ or SnO₂, from the density at the nucleus by a straight line that is fitted to the measured shifts of 27 sites. How well it ranks similar crystals hasn't been tested.", "Spin–orbit coupling is left out, which can move the gradients at and beside Bi, Sn and Te. In our tests it moved some heavy elements' by next to nothing, and Bi's in Bi₂Se₃ by over half.", "The remaining notes are on the crystal's structure and ground state.", "Without spin–orbit coupling, the gap in r²SCAN+rVV10 of a compound of Pb, Bi or Po can be far wider than the real one, as it is in PbTe and Bi₂Te₃.", "With spin–orbit coupling a gap in r²SCAN+rVV10 is usually too narrow, so it needn't be nearer the real one than the gap without."], "caution": "Some of these results are doubtful; see the notes after them.", "values": {"sites": {"Sn1": {"isomer_shift_mm_per_s": 3.5, "quadrupole_splitting_mm_per_s": -0.01}, "Sn2": {"isomer_shift_mm_per_s": 3.51, "quadrupole_splitting_mm_per_s": -0.02, "Vzz_1e21_V_per_m2": 0.29, "asymmetry": 0, "Vzz_axis": "along c"}}, "mean_isomer_shift_mm_per_s": 3.51}, "structure": {"cell": {"a": 4.439, "c": 64.201}, "sites": [["Bi", "6c", 0, 0, 0.4512], ["Sn", "3a", 0, 0, 0], ["Sn", "6c", 0, 0, 0.2756], ["Te", "6c", 0, 0, 0.0861], ["Te", "6c", 0, 0, 0.1893], ["Te", "6c", 0, 0, 0.3621]], "relaxed_in": "r²SCAN+rVV10", "starting_structure": "a calculated one, made by putting other elements into a structure from the Materials Project or the Crystallography Open Database and relaxing it with the learned potential PET-OMat"}, "ground_state": {"method": "r²SCAN+rVV10", "program": "dft", "energy_above_hull_meV_per_atom": 3, "magnetic_order": "none"}, "notes_on_the_results": {"notes": ["At Sn1, a coarser mesh of k-points changes the quadrupole splitting by 0.01 mm/s.", "So its gradient, in 10²¹ V/m², isn't given as a value: Vzz = +0.075 along c and η = 0.", "By Löwdin's projections in the DFT code, Sn1's valence shell holds 1.88 s and 1.97 p electrons, of which the p orbital along the axis of Vzz holds 0.66 electrons, and the two across it 0.66 each on average; Sn2's valence shell holds 1.88 s and 1.96 p electrons, of which the p orbital along the axis of Vzz holds 0.66 electrons, and the two across it 0.65 each on average. These counts move charge from anions to cations, so they compare only between sites with like neighbours, and to about 0.03 electron. In our tests an imbalance of under 0.2 electron followed the gradient poorly. In a few test crystals an s electron was worth about +3.6 mm/s of shift, and a p electron −0.4."]}, "run_times": {"this_property": ["r²SCAN+rVV10 single point with electric field gradients (11 atoms, 529 k-points): 96 s on 4 vCPUs (Intel Xeon).", "r²SCAN+rVV10 single point with electric field gradients on a coarser k-mesh as a check (11 atoms, 242 k-points): 16 s on 4 vCPUs (Intel Xeon).", "r²SCAN+rVV10 single point (11 atoms, 169 k-points): 31 s on 4 vCPUs (AMD EPYC).", "Together these used 9.5 vCPU-minutes."]}}